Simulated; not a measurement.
{"formula": "NdSmGeI2", "space_group": "P3m1", "property": "refractive index and optical absorption", "method": {"name": "r²SCAN+rVV10 by independent particles, moved to HSE06's gap, without excitons, local fields, phonons or spin–orbit coupling", "program": "our DFT code", "known_error": "In our test on PbTe, whose gap spin–orbit coupling nearly closes, this method falsely made it a solar cell of 28% efficiency."}, "notes": ["The remaining notes are on the crystal's structure and ground state.", "Nd and Sm are calculated as trivalent, with their 4f electrons held in the core, so those moments and levels are left out. Their PAW files are pslibrary's, regenerated with an added f projector that was set by agreement with VASP.", "With spin–orbit coupling a gap in r²SCAN+rVV10 is usually too narrow, so it needn't be nearer the real one than the gap without.", "The ground state's values with spin–orbit coupling are our DFT code's without it, plus the changes that VASP finds in r²SCAN, since our DFT code can't add it with our PAW files that hold 4f electrons in the core."], "caution": "Some of these results are doubtful; see the notes after them.", "values": {"refractive_index_at_long_wavelengths": 3.62, "electronic_permittivity": 13.1, "refractive_index_at_589_nm": 2.35, "refractive_index_at_589_nm_by_polarisation": {"across c": 1.91, "along c": 3.22}, "birefringence_at_long_wavelengths": 1.082, "birefringence_at_589_nm": 1.314, "abbe_number": null, "onset_of_direct_absorption_at_1_per_μm_eV": 0.72, "onset_above_band_gap_eV": 0.32, "onset_of_direct_absorption_at_10_per_μm_eV": 0.77, "direct_absorption_at_589_nm_per_μm": 32, "efficiency_of_an_ideal_solar_cell_0.5_μm_thick_by_direct_absorption_percent": 8.6}, "structure": {"cell": {"a": 4.318, "c": 10.748}, "sites": [["Nd", "1a", 0, 0, 0], ["Sm", "1b", "1/3", "2/3", 0.3014], ["Ge", "1c", "2/3", "1/3", 0.1528], ["I", "1a", 0, 0, 0.4881], ["I", "1b", "1/3", "2/3", 0.8083]], "relaxed_in": "r²SCAN+rVV10", "starting_structure": "a calculated one from the Open Quantum Materials Database"}, "ground_state": {"method": "r²SCAN+rVV10", "program": "our DFT code", "energy_above_hull_meV_per_atom": 3, "magnetic_order_without_4f_moments": "none"}, "notes_on_the_results": {"notes": ["Spin–orbit coupling takes much of r²SCAN+rVV10's gap, so this spectrum, which lacks it, may be far from the real one.", "Every transition is moved up by 0.20 eV, which makes the least direct gap 0.72 eV, as in HSE06. The band gap in HSE06 is 0.40 eV, and without phonons nothing is absorbed between the two.", "The transition across r²SCAN+rVV10's least direct gap, at M, is allowed: its Kane energy 2|p|²/m is 1.26 eV, as a mean over polarisations (1.9 across c and 0.00 along c).", "Some polarisation reaches 1 per μm at 0.72 eV, and at 1.14 eV all of them do, a spread of 0.42 eV. By axis, it is first reached at 0.72 eV across c and 1.14 eV along c.", "Up to 8 eV, the mean ε₂, smoothed by 0.1 eV, has peaks of 14 at 0.9 eV, 7.0 at 2.0 eV, 8.3 at 4.2 eV and 9.7 at 6.1 eV.", "Light of 589 nm lies above the direct gap, so the index there is the real part of a complex one, which we haven't tested and which can change fast with the wavelength. The mean index doesn't rise from 656 nm to 486, where it is 2.83 and 2.14, so it has no Abbe number.", "Sunlight (AM1.5G) offers 66.9 mA/cm² above the band gap of 0.40 eV, of which a film 500 nm thick on a mirror, with no reflection at its front, absorbs 59.7 by direct transitions. With only the radiative loss of a perfect absorber with that gap, a film's efficiency would be 8.6%.", "Local fields would lower the index and the absorption most for light polarised perpendicular to its layers. In our tests on four layered semiconductors, that index less the one within the layers was 0.2 to 0.6 too high, so a large birefringence may be half the real one, and a small one many times too small or of the wrong sign. If p, d or f levels of I form a band edge, spin–orbit coupling mixes them, which can shrink the spread between polarisations. The 4f electrons of Nd and Sm are held in the core, so every transition from or to them is missing, and the real crystal can absorb light below these onsets.", "Where absorption is strong near so narrow a direct gap, a small error in that gap changes the index greatly, even at long wavelengths. So the index, the permittivity and any birefringence may be far off.", "Spin–orbit coupling, which is left out, may take much of so narrow a gap or invert it, which would make this spectrum's edge false.", "The onsets share the error of HSE06's gap. We have no test on a narrow gap among heavy atoms with 4f electrons in the core, and in our tests on 56 compounds of Tl, Pb or Bi, HSE06 without spin–orbit coupling missed the measured gap by 0.5 eV on average, and was usually too wide.", "The remaining notes are on the crystal's structure and ground state.", "Sm's empty 4f level may really lie below the conduction band, and narrow the gap. Sm is really divalent in salts such as its diiodide, but is held trivalent here. So this crystal may really lie above a mixture that holds Sm²⁺. Nd is really divalent in salts such as its diiodide, but is held trivalent here. So this crystal may really lie above a mixture that holds Nd²⁺.", "The ground state's band edges weren't searched for again with spin–orbit coupling, so its gap with that may be too wide.", "In r²SCAN+rVV10, a gap as narrow as this crystal's is often half the real one, or less."]}, "run_times": {"this_property": ["Our DFT code, HSE06 single point with band energies, 2 runs (5 atoms, 144 k-points): 2.7 min (bands at 4 k-points) and 3.9 min (bands at 6 k-points) on 16 vCPUs (Intel Xeon).", "Our DFT code, r²SCAN+rVV10 single point with independent-particle optics (5 atoms, 243 k-points, 76 bands, k·p interpolation between the k-points): 55 s on 4 vCPUs (Intel Xeon).", "Our DFT code, r²SCAN+rVV10 single point with independent-particle optics (5 atoms, 243 k-points, 1 k-point for the optics, 20 empty bands): 32 s on 4 vCPUs (Intel Xeon).", "Together these used 1.9 vCPU-hours."]}}